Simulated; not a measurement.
{"formula": "Mg6AlS8", "space_group": "Fm-3m", "property": "optical response and colour of a metal", "method": {"name": "r²SCAN", "program": "dft", "known_error": "In our tests on 21 metals, its reflectance near 633 nm missed the measured one by 4 percentage points in the median, but by 19 to 28 in copper, TiN and AuAl₂, and in an earlier test by 38 in VN."}, "notes": ["The spectrum is that of independent particles, without local fields or spin–orbit coupling. The free electrons' damping isn't calculated, but taken as 0.1 eV. The transitions between bands are smeared by 0.1 eV, and their lifetimes, which would smooth peaks and dips, are left out.", "A reflectance is a flat surface's at normal incidence, and the colour is that of its mirror reflection in daylight. They and ε are means over polarisations. The film is free-standing and has that mean ε, and the sunlight is AM1.5G. The sphere is far smaller than the wavelength, and a value for a range is a mean over photon energy.", "The lowest plasmon is taken as the first energy at which ε₁ rises through zero with an ε₂ under 2, or under 5 if that zero is sharp. The strongest peak of energy loss can lie far higher."], "structure": {"cell": {"a": 10.326}, "sites": [["Mg", "24d", 0, 0.25, 0.25], ["Al", "4a", 0, 0, 0], ["S", "8c", 0.25, 0.25, 0.25], ["S", "24e", 0.2362, 0, 0]], "relaxed_in": "r²SCAN", "starting_structure": "a calculated one from the Alexandria database"}, "values": {"unscreened_plasma_energy_of_free_electrons_eV": 1.95, "lowest_plasmon_eV": 1.26, "interband_onset_eV": null, "width_of_clear_window_above_plasmon_eV": 4.17, "reflectance_percent": {"450 nm": 13, "550 nm": 10, "633 nm": 8, "650 nm": 7}, "permittivity_at_633_nm": {"ε1": 3.2, "ε2": 0.31}, "interband_ε2": {"0.5 eV": 10, "0.75 eV": 6.5, "1 eV": 2.1, "1.25 eV": 0.7, "1.5 eV": 0.23, "2 eV": 0.24, "3 eV": 0.1, "5 eV": 0.16}, "colour_CIELAB": {"L*": 38, "a*": -2, "b*": -8, "C*": 8}, "sunlight_absorbed_by_an_opaque_piece_percent": 79, "daylight_through_a_10_nm_film_percent": 95, "absorption_of_a_small_sphere_in_water_um2_per_um3": {"400 to 700 nm": 0.9, "700 to 1350 nm": 13}, "mean_interband_ε2_from_800_to_2500_nm": 3.3}, "ground_state": {"method": "r²SCAN", "program": "dft", "energy_above_hull_meV_per_atom": 86, "magnetic_order": "none"}, "notes_on_the_results": {"notes": ["With the transitions between bands, the lowest plasmon lies at 1.26 eV, where the mean ε₁ rises through zero and ε₂, with the free electrons' part, is 0.86.", "Up to 8 eV, the mean ε₂ of the transitions between bands has a local peak of 15 at 7.0 eV. It is already over 1 at 0.3 eV, the lowest energy that is looked at, so no onset is given. But it falls under 1 higher up. Counting only energies below 5 eV, it stays there longest from 1.15 eV, and that stretch ends at 5.43 eV. It stays under 1 from the plasmon up to 5.43 eV, which is a clear window of 4.17 eV.", "Between 0.5 and 5 eV, a small sphere of it in water absorbs with its most prominent peak at 1.04 eV, where its cross-section for each volume is 49 μm² per μm³ and ε is −2.8 + 2.0i. The sphere's plasmon needs ε₁ near −3.5 and a small ε₂.", "The remaining notes are on the crystal's structure and ground state.", "The ground state's Fermi level lies about 0.2 eV below a gap of about 3.5 eV, with 1 hole between them for every 15 atoms."]}, "run_times": {"this_property": ["r²SCAN single point with independent-particle optics (15 atoms, 6×6×6 k-mesh, 137 bands, k·p interpolation between the k-points): 43 s on 4 vCPUs (AMD EPYC)."]}}